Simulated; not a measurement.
{"material": "amorphous Co₈₂B₁₈", "nominal_atomic_percent": {"B": 18.0, "Co": 82.0}, "how_its_cells_were_made": "The learned potential PET-OMat-S 1.0 cooled 4 melts of about 100 atoms (starting temperature 2500 to 2700 K) at 69 to 75 K/ps, with its pressure corrected to DFT's, to 45% of their starting temperature, and then to 300 K in a few ps. VASP, in r²SCAN at one k-point, with collinear spin from a ferromagnetic start, then relaxed each glass's atoms and volume at 0 K. So fast a quench leaves more disorder than a real glass has, and the composition may really crystallise or unmix.", "cell": "Number 4 of 4. One cell's values scatter about the glass's.", "atoms_in_the_cell": {"B": 18, "Co": 82}, "structure": {"method": "A learned potential's quench, relaxed in r²SCAN by VASP.", "cubic_cell_side_angstrom": 9.971, "positions_angstrom": {"B": [[2.85, 3.26, 0.51], [5.74, 6.46, 9.05], [4.71, 7.16, 2.04], [2.51, 6.61, 4.62], [6.49, 9.39, 1.67], [5.31, 2.59, 7.97], [7.92, 4.93, 7.9], [1.21, 7.15, 7.39], [5.39, 0.1, 6.01], [9.79, 5.01, 4.16], [0.49, 1.98, 5.83], [0.45, 0.22, 8.42], [3.48, 1.71, 1.38], [7.83, 9.27, 6.7], [1.38, 4.26, 7.84], [0.39, 7.72, 1.3], [8.36, 1.84, 3.64], [3.35, 9.66, 3.48]], "Co": [[2.22, 0.2, 1.95], [4.14, 3.65, 2.03], [0.85, 3.82, 9.72], [3.56, 0.11, 5.4], [2.04, 6.22, 9.1], [6.96, 3.21, 7.15], [8.24, 7.21, 6.89], [6.3, 5.85, 7.04], [1.15, 6.59, 2.91], [3.87, 1.7, 3.43], [2.44, 7.78, 1.17], [8.21, 2.67, 1.73], [7.48, 5.8, 1.46], [7.79, 6.51, 9.16], [8.37, 8.14, 1.16], [5.84, 9.9, 9.69], [6.29, 4.21, 5.15], [1.58, 0.34, 6.48], [2.71, 7.86, 6.3], [9.9, 5.63, 7.88], [4.24, 9.18, 7.57], [7.83, 0.02, 3.04], [4.15, 3.91, 4.33], [8.01, 0.47, 0.78], [4.51, 4.08, 6.79], [9.95, 4.35, 2.11], [8.83, 6.64, 3.14], [7.97, 4.28, 3.49], [4.12, 7.86, 9.54], [0.42, 9.57, 0.45], [9.57, 0.46, 4.75], [3.48, 5.88, 2.93], [2.15, 5.07, 1.27], [3.63, 1.49, 7.62], [6.29, 8.19, 8.08], [5.17, 2.05, 5.71], [6.4, 0.75, 7.56], [4.51, 6.06, 5.35], [0.46, 6.58, 5.39], [6.36, 2.45, 3.62], [9.84, 5.99, 0.54], [3.21, 4.12, 8.7], [6.49, 7.89, 3.04], [4.13, 7.93, 4.01], [8.39, 4.16, 9.85], [5.78, 1.41, 1.65], [1.88, 4.57, 4.06], [6.26, 3.81, 1.23], [0.02, 8.89, 2.86], [5.89, 4.44, 8.97], [8.4, 8.35, 4.76], [0.02, 8.72, 6.73], [7.06, 6.34, 4.7], [4.56, 2.33, 9.77], [6.13, 7.61, 0.66], [8.5, 5.04, 5.9], [8.39, 2.7, 5.43], [2.37, 5.49, 6.58], [9.96, 7.75, 9.03], [1.32, 2.23, 7.76], [2.01, 8.84, 8.5], [5.5, 0.01, 3.88], [6.97, 2.16, 9.43], [1.78, 1.55, 9.93], [9.18, 3.33, 7.78], [4.43, 5.66, 0.55], [4.49, 9.14, 1.83], [0.16, 2.88, 3.92], [1.7, 1.06, 4.06], [3.53, 0.11, 9.84], [9.0, 1.03, 7.13], [2.65, 2.61, 5.59], [1.7, 8.64, 4.37], [1.82, 2.73, 2.19], [5.73, 5.43, 2.99], [9.45, 1.8, 9.56], [4.15, 6.39, 7.79], [6.03, 8.18, 5.71], [8.3, 9.34, 8.74], [7.26, 0.63, 5.3], [9.92, 1.18, 2.2], [0.61, 3.98, 5.98]]}}, "density": {"method": "The volume that VASP's r²SCAN gave after the learned potential's quench.", "known_error": "Against 31 measured amorphous metals it was 3% high on average, and its root-mean-square error in a change was 9%.", "g_per_cm3": 8.42}}